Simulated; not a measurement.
{"formula": "Nb", "space_group": "Im-3m", "property": "relaxed structure and ground state", "method": {"name": "PBE0", "program": "dft", "in_general": "The crystal is relaxed with density functional theory in a plane-wave PAW code, using PBE0, a hybrid functional with a quarter of exact exchange, with spin. DFT starts from a learned potential's guess (PET-MAD or PET-OMat) where that lies near the starting structure, and from the starting structure too where the guess goes far. A few collinear magnetic orders are tried wherever a moment survives, and the relaxation keeps the starting symmetry unless such an order lowers it. All this is at 0 K, for perfectly ordered crystals, without zero-point energy, spin–orbit coupling, a Hubbard U or long-range dispersion forces. Here r²SCAN relaxes each crystal first and searches its magnetic orders. PBE0 then relaxes it again on a coarser k-mesh, and its energy is corrected to the usual mesh by the change that r²SCAN shows between the two. In HSE06, where we tested it, that leaves an error of about 2 meV per atom in an insulator, and up to 20 in a metal. Where both functionals give a crystal no moments and a gap of over 0.15 eV, and r²SCAN shows that the coarser mesh displaces its structure, that is corrected in the same way."}, "notes": ["PBE0 began from r²SCAN's result, and ran on a coarser k-mesh. Its energy is corrected to the usual mesh by the change that r²SCAN shows between the two, which in a metal leaves it uncertain by 5 to 20 meV per atom."], "structure": {"cell": {"a": 3.301}, "sites": [["Nb", "2a", 0, 0, 0]], "relaxed_in": "PBE0", "starting_structure": "a measured one from the Crystallography Open Database", "before_relaxation": {"space_group": "Im-3m", "cell": {"a": 3.306}, "sites": [["Nb", "2a", 0, 0, 0]]}}, "values": {"volume_Å3_per_atom": 17.98, "density_g_per_cm3": 8.58, "formation_energy_eV_per_atom": 0.0, "band_gap_eV": 0.0, "magnetic_order": "none"}, "measured": ["Measured at an unlisted temperature: a = 3.300 Å (Wyckoff, Crystal Structures, volume 1, 1963; COD 9008546). The relaxed volume is 0.1% larger.", "The calculation began from the structure of COD 1539041 (Roberge, Journal of the Less-Common Metals 40, 161, 1975)."], "notes_on_the_results": {"notes": ["Relaxed Nb: space group Im-3m, 1 atom in the primitive cell, 17.98 Å³ per atom, 8.58 g/cm³", "Neighbours: Nb has 14 Nb (8 at 2.86 and 6 at 3.30 Å).", "Formation energy: 0.000 eV per atom, from bcc Nb (space group Im-3m).", "Magnetism: no moments. No lower state with moments came from a search in r²SCAN, or from a start with high spins in PBE0.", "r²SCAN had relaxed the crystal to 18.01 Å³ per atom.", "Band gap (PBE0): none, so it is a metal."]}, "run_times": {"this_calculation": ["r²SCAN single point, 9 runs: from 1 s (1 atom, 8×8×8 k-mesh, spin-polarised) to 11 s (2 atoms, 2,048 k-points, spin-polarised, light settings) on 4 vCPUs, summing to 26 s.", "r²SCAN relaxation, 2 runs (1 atom): 5 s (17×17×17 k-mesh, 5 steps) and 9 s (23×23×23 k-mesh, 4 steps) on 4 vCPUs (AMD EPYC).", "PBE0 single point, 3 runs (1 atom, 14×14×14 k-mesh): from 26 s to 2.7 min (spin-polarised) on 16 vCPUs, summing to 5.6 min.", "PBE0 relaxation (1 atom, 14×14×14 k-mesh, 4 steps): 44 s on 16 vCPUs (AMD EPYC).", "Together these used 1.7 vCPU-hours."]}}